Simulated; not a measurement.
{"film": "amorphous Al–Sn–Zn oxide (Al:Sn:Zn = 1:2:4)", "defect": "one added H", "series": "Added H atoms in amorphous Al–Sn–Zn oxide (Al:Sn:Zn = 1:2:4), from site to site", "method": "Plane-wave PAW DFT in our DFT code, at the one k-point (¼, ¼, ¼) and at the film's own fixed lattice. r²SCAN found the structures, with the middle of a smooth cutoff at 330 eV in the searches and then at 540 eV. HSE06, DD-PBE0 and HISS are single points at those structures, at 510 eV. DD-PBE0 has 1/ε∞ = 0.287 of exact exchange, by the film's calculated ε∞, and HISS is a double range-separated hybrid. An even number of electrons was relaxed without spin, and then tested for a lower magnetic state in r²SCAN, but in the hybrids only at saddles with a narrow gap. \"HSE06, relaxed\" is no single point, but has each structure converged again in HSE06. At each charge DFT relaxed starting structures about the site, and for a full shell that stayed there a learned potential proposed more. The lowest form at the site was taken, which needn't be the lowest in the cell. Where hops were searched, it then settled, step by step, into any lower minimum that it reaches with its electrons kept, either over less than 0.2 eV or, if that minimum is no hop away, by a way no higher than its lowest hop. Values are for the settled form unless they say otherwise. H was searched throughout one sphere, of radius 3.5 Å about an O, so its forms lie at different places. At +1 it's a hydroxyl. At −1 it was searched as H⁻ on metal, and separately as a hydroxyl beside two electrons that metals trap within 4.2 Å of the H, and a level takes the lower of those in each method unless it says otherwise. That second search mostly began by drawing two metals together as the O between them made way, or by making room for a lone pair on any Sn, Sb or Ge. It had no learned potential, hops or settling, so how fast its form arises is unknown, and charge 0 wasn't started from it. A hop moves an O or H by over 1.5 Å to another site, or changes what an H is bonded to. It keeps any trapped electrons at every minimum and saddle on its way, and in r²SCAN has a barrier back of at least 0.15 eV. Its barrier is r²SCAN's highest saddle over the start, with no zero-point energy or correction for images. Where it has several, those within 0.1 eV of that one were tested too, and some lower ones, as where its prefactor is large. Its rate adds the waiting time over any of them that lengthens the wait by a quarter or more in some method. An untested one may still be the slowest. A rate is along that one way, and counts no time in any minimum but the start. A hop's end may fall further. A single hop may be undone, so these aren't the activation energies of diffusion. Climbing-image nudged elastic bands (NEBs) ran towards the likeliest neighbouring minima. A saddle was sought at each hump, and any that converged was relaxed down both sides, until saddles, or NEBs with no hump, joined the two ends, or a few rounds had run. The lowest hops found are given, with each sort of end in turn. Rates are from harmonic transition-state theory with quantum modes and no thermal expansion, times Skodje and Truhlar's tunnelling factor for a parabolic barrier. A prefactor is one saddle's rate divided by exp(−barrier/kT), so it includes the zero-point energy, which the barrier leaves out. Every method's rate has r²SCAN's prefactor, in which any other mode within 15 cm⁻¹ of zero counts as 15. The modes are the whole cell's, at the lower cutoff. Structures and charges are r²SCAN's. A metal counts as bonded to O and to H within 2.35 and 2.2 Å for Al, 2.6 and 2.35 Å for Sn and 2.5 and 2.25 Å for Zn. A bond to O is broken or made if it passes that by 0.15 Å on both sides. Coordinates are in Å from the O, the vacant site, the H or the middle of two H.", "film's_making": "The film is modelled by 6 cubic and periodic cells of 165 atoms, with no surface and no hydrogen of their own. They're fully oxidised (Al at +3, Sn at +4, Zn at +2), so no cation dopes them, and they have no carriers. A learned potential cooled each from a melt, at 30 K/ps from 1,900 to 700 K, at no pressure. Its cations began mixed at random, and cells so small can't show whether they would separate. r²SCAN relaxed the cells to zero pressure, though a cube keeps a shear stress, mostly of 1 to 2 GPa, and aged them: it put a vacancy (neutral, and +2) or a proton at each O, or a hydride beside each metal atom, relaxed, undid that and relaxed again, and kept forms that were over 0.04 eV lower with no O–O or metal–metal bond. A wider search can still find lower ones. A sputtered or ALD film isn't made so, and its structure may differ.", "known_errors": "A random sample of defects was repeated, across some tens of amorphous oxides of In or Sn with various other cations. At the same structures, 55 r²SCAN barriers differed in VASP by 0.04 eV (root mean square; 5% of their mean). Against the RPA at the same structures, 227 barriers differed by 14% of their mean in r²SCAN, 8% in HSE06, 7% in DD-PBE0 and 18% in HISS (root mean squares). On average r²SCAN's were 7% lower, and HISS's 7% higher. The following tests are of the same methods in amorphous In–Ga–Zn oxides, and not in this film. At 34 sites r²SCAN's search was repeated with twice the effort and another seed. Of their 50 lowest barriers, 37 stayed within 0.05 eV. The rest moved by a median of 24%, and three several-fold, mostly as the defect began in another form. At the full cutoff and with opposite finite differences, 12 hops' r²SCAN prefactors moved by 0.08 of a decade (root mean square; 20%), but the harmonic approximation itself wasn't tested. Converged again in cells eight times as large, in r²SCAN at the lower cutoff, 61 barriers moved by 0.10 eV (root mean square; 12% of their mean), and most where the defect rearranges the film widely. Nine more had saddles whose filled level lay over r²SCAN's conduction edge or within 0.3 eV of it, and at least four of those ionised. Even with their electrons kept at the defect, the nine fell by 25% on average (17% in HSE06 at those structures), and two by over 75%. ", "lab_check": "Nothing that this method gives for defects in this film has been checked against measurements. Against six measured amorphous oxides with Sn or Mg, HSE06's gaps were on average 31% too narrow, and HISS's and DD-PBE0's 12 and 15% off (root mean squares). What follows is of the same method in oxides of In, Ga and Zn alone. We found no measurement of single hops in a film, or of H⁻'s, so only H⁺'s long-range diffusion was tested. For H⁺ in crystalline In₂O₃, HSE06's diffusivity at 450 °C was 6 times the measured one, within our bar of 30 times, but its activation energy was 44% (0.21 eV) too high, which misses our bar of 25%. In amorphous InGaZnO₄, HSE06's diffusivity (a geometric mean of eight cells) was off from four measured ones by a factor of 12 (from the logarithms' root mean square), within the bar of 30, being about 12 times too low at 100 °C and 19 times too high at 400. Its activation energy was 54% (0.44 eV) over the slope through those four, which misses the bar of 25%, and the other methods' were 46 to 68% over. The search was widened after the first comparison, in which HSE06 had a factor of 14 and 61%. The four are from one study, by way of a later paper's figure, of films rich in H whose ratio we took to be 1:1:1, and don't lie on one line: deuterium's slope up to 200 °C is 0.89 eV, and H's from 300 °C is 1.29. In crystalline ZnO, where we set no bar as measured slopes disagree, HSE06's diffusivity at 300 °C was about 85 times two measured ones, which traps may lower. Models of films' anneals and transistors' drift that were built on like calculations have missed their tests against measurements.", "cell": {"atoms": "Al10 Sn20 Zn40 O95", "side_Å": 12.59, "film's_density_g/cm³": 5.56}, "site": "cell 4, site 122, an O that was chosen at random, apart from its cell's others", "charges": [{"charge": "+1", "start": {"hydrogen_is": "a hydroxyl", "hydrogen": [{"nearest_O_Å": 0.967, "next_O_Å": 2.35, "between_those_O_Å": 3.27, "nearest_O's_metals": "Zn at 1.99 Å (4 O), Zn at 2.15 Å (5 O), Zn at 2.16 Å (5 O)", "Bader_charge_e": 0.57}]}, "search": "18 relaxations at neighbouring places, 27 NEBs and 34 saddles", "hops": [{"hop": "the proton moves to another O", "saddles_on_the_way": 3, "H_moves_Å": [3.51], "film's_change": {"furthest_move": "Zn by 1.51 Å", "move_over_0.5_Å": "3 Zn", "bonds_broken": "4 Zn–O", "bonds_made": "4 Zn–O"}, "saddle": {"its_unstable_mode_moves_most": "Zn", "hydrogen": [{"nearest_O_Å": 1.0, "next_O_Å": 1.68, "between_those_O_Å": 2.68, "nearest_O's_metals": "Sn at 2.08 Å (6 O), Zn at 2.12 Å (5 O), Sn at 2.44 Å (6 O)", "Bader_charge_e": 0.6}], "moving_O's_metals": "Zn at 1.97 Å (5 O), Zn at 2.00 Å (4 O), Zn at 2.04 Å (5 O), Zn at 2.49 Å (4 O)", "atoms_within_3.5_Å_of_the_moving_O_xyz": "O 0.00 0.00 0.00; H -0.42 0.70 1.47; Zn 1.49 -0.62 1.12; Zn -0.54 1.88 -0.43; Zn -1.99 -0.44 -0.08; Zn 0.01 -2.17 -1.22; O -0.65 0.99 2.40; O -2.18 1.37 -1.30; O -1.88 -1.91 -1.31; O 0.40 -1.78 2.46; O 2.22 1.08 1.88; O 2.70 -1.66 -0.76; O 0.76 3.19 -0.23; O -2.26 -1.74 1.65; Zn 2.44 2.23 0.38; O 0.84 -1.56 -2.91", "imaginary_wavenumber_cm⁻¹": 63}, "end": {"hydrogen_is": "a hydroxyl", "hydrogen": [{"nearest_O_Å": 0.97, "next_O_Å": 2.35, "between_those_O_Å": 3.31, "nearest_O's_metals": "Zn at 2.06 Å (5 O), Sn at 2.07 Å (6 O)", "Bader_charge_e": 0.59}]}, "end_over_the_start_eV": {"r²SCAN": 0.68, "HSE06": 0.74, "DD-PBE0": 0.75, "HISS": 0.75, "HSE06, relaxed": 0.74}, "barrier_eV": {"HSE06": 0.95, "DD-PBE0": 0.96, "HISS": 0.98, "HSE06, relaxed": 0.95}, "barrier's_range_across_methods": {"eV": 0.05, "percent_of_their_mean": 5}, "zero-point_change_eV": -0.02, "rates": {"100 °C": {"prefactor_THz": 51.0, "log10_of_the_rate_per_second": {"r²SCAN": 1.2, "HSE06": 0.9, "DD-PBE0": 0.8, "HISS": 0.4, "HSE06, relaxed": 0.9}, "range_in_decades": 0.7, "H's_rate_over_D's": 1.1}, "250 °C": {"prefactor_THz": 45.0, "log10_of_the_rate_per_second": {"r²SCAN": 4.7, "HSE06": 4.5, "DD-PBE0": 4.4, "HISS": 4.2, "HSE06, relaxed": 4.5}, "range_in_decades": 0.5, "H's_rate_over_D's": 1.1}, "400 °C": {"prefactor_THz": 41.0, "log10_of_the_rate_per_second": {"r²SCAN": 6.7, "HSE06": 6.5, "DD-PBE0": 6.4, "HISS": 6.3, "HSE06, relaxed": 6.5}, "range_in_decades": 0.4, "H's_rate_over_D's": 1.1}}}, {"hop": "the proton moves to another O", "saddles_on_the_way": 3, "H_moves_Å": [3.42], "film's_change": {"furthest_move": "Zn by 1.59 Å", "move_over_0.5_Å": "1 Zn", "bonds_broken": "2 Zn–O", "bonds_made": "2 Zn–O"}, "saddle": {"its_unstable_mode_moves_most": "H", "hydrogen": [{"nearest_O_Å": 1.217, "next_O_Å": 1.28, "between_those_O_Å": 2.48, "nearest_O's_metals": "Zn at 2.01 Å (4 O), Sn at 2.01 Å (6 O)", "Bader_charge_e": 0.61}], "imaginary_wavenumber_cm⁻¹": 1069}, "end": {"hydrogen_is": "a hydroxyl", "hydrogen": [{"nearest_O_Å": 0.978, "next_O_Å": 2.04, "between_those_O_Å": 2.92, "nearest_O's_metals": "Zn at 1.99 Å (5 O), Zn at 1.99 Å (4 O), Zn at 2.18 Å (4 O)", "Bader_charge_e": 0.6}]}, "end_over_the_start_eV": {"r²SCAN": 0.39, "HSE06": 0.41, "DD-PBE0": 0.41, "HISS": 0.4, "HSE06, relaxed": 0.41}, "barrier_eV": {"HSE06": 1.36, "DD-PBE0": 1.39, "HISS": 1.48, "HSE06, relaxed": 1.36}, "barrier's_range_across_methods": {"eV": 0.16, "percent_of_their_mean": 12}, "zero-point_change_eV": -0.15, "rates": {"100 °C": {"prefactor_THz": 3600.0, "log10_of_the_rate_per_second": {"r²SCAN": -2.2, "HSE06": -2.8, "DD-PBE0": -3.2, "HISS": -4.4, "HSE06, relaxed": -2.8}, "range_in_decades": 2.1, "H's_rate_over_D's": 5.7}, "250 °C": {"prefactor_THz": 820.0, "log10_of_the_rate_per_second": {"r²SCAN": 2.2, "HSE06": 1.8, "DD-PBE0": 1.5, "HISS": 0.7, "HSE06, relaxed": 1.9}, "range_in_decades": 1.5, "H's_rate_over_D's": 3.4}, "400 °C": {"prefactor_THz": 390.0, "log10_of_the_rate_per_second": {"r²SCAN": 4.7, "HSE06": 4.4, "DD-PBE0": 4.2, "HISS": 3.5, "HSE06, relaxed": 4.4}, "range_in_decades": 1.2, "H's_rate_over_D's": 2.6}}}, {"hop": "the proton moves to another O", "saddles_on_the_way": 3, "at_the_highest": "a rearrangement on the way", "H_moves_Å": [3.33], "film's_change": {"furthest_move": "Zn by 1.53 Å", "move_over_0.5_Å": "2 Zn and 1 O", "bonds_broken": "5 Zn–O", "bonds_made": "1 Zn–O"}, "saddle": {"its_unstable_mode_moves_most": "Zn", "hydrogen": [{"nearest_O_Å": 0.969, "next_O_Å": 2.28, "between_those_O_Å": 2.84, "nearest_O's_metals": "Al at 1.98 Å (6 O), Zn at 2.02 Å (4 O), Sn at 2.18 Å (6 O)", "Bader_charge_e": 0.56}], "moving_O's_metals": "Zn at 1.93 Å (4 O), Zn at 1.96 Å (3 O), Zn at 2.05 Å (5 O)", "atoms_within_3.5_Å_of_the_moving_O_xyz": "O 0.00 0.00 0.00; Zn 1.17 -0.48 1.46; Zn -1.77 -0.26 -0.79; Zn -0.73 1.81 0.61; Zn 0.07 -2.34 -1.00; H -1.99 -1.19 1.22; O -2.26 1.52 -1.03; O -0.90 1.16 2.56; O -1.91 -2.09 -0.87; O 2.56 -1.70 -0.59; O 0.70 -1.47 -2.71; O 1.98 1.22 2.15; O 0.15 -1.73 2.66; Zn 2.22 2.26 0.56; O 0.51 3.23 0.08; Zn 1.12 0.45 -3.28", "imaginary_wavenumber_cm⁻¹": 73}, "end": {"hydrogen_is": "a hydroxyl", "hydrogen": [{"nearest_O_Å": 0.972, "next_O_Å": 2.06, "between_those_O_Å": 2.8, "nearest_O's_metals": "Al at 1.97 Å (6 O), Zn at 2.02 Å (4 O), Sn at 2.17 Å (6 O)", "Bader_charge_e": 0.59}]}, "end_over_the_start_eV": {"r²SCAN": 1.15, "HSE06": 1.23, "DD-PBE0": 1.25, "HISS": 1.29, "HSE06, relaxed": 1.22}, "barrier_eV": {"HSE06": 1.41, "DD-PBE0": 1.44, "HISS": 1.48, "HSE06, relaxed": 1.41}, "barrier's_range_across_methods": {"eV": 0.15, "percent_of_their_mean": 11}, "zero-point_change_eV": 0.0, "rates": {"100 °C": {"prefactor_THz": 8.3, "log10_of_the_rate_per_second": {"r²SCAN": -5.0, "HSE06": -6.2, "DD-PBE0": -6.5, "HISS": -7.0, "HSE06, relaxed": -6.1}, "range_in_decades": 2.1, "H's_rate_over_D's": 1.0}, "250 °C": {"prefactor_THz": 8.6, "log10_of_the_rate_per_second": {"r²SCAN": 0.2, "HSE06": -0.7, "DD-PBE0": -0.9, "HISS": -1.3, "HSE06, relaxed": -0.6}, "range_in_decades": 1.5, "H's_rate_over_D's": 1.0}, "400 °C": {"prefactor_THz": 8.7, "log10_of_the_rate_per_second": {"r²SCAN": 3.0, "HSE06": 2.4, "DD-PBE0": 2.2, "HISS": 1.9, "HSE06, relaxed": 2.4}, "range_in_decades": 1.1, "H's_rate_over_D's": 1.0}}}]}, {"charge": "−1", "start": {"hydrogen_is": "H on metal", "hydrogen": [{"nearest_O_Å": 2.284, "its_metals": "Zn at 1.60 Å (3 O), Zn at 1.71 Å (3 O)", "Bader_charge_e": -0.41}]}, "search": "22 relaxations at neighbouring places, 15 NEBs and 20 saddles", "ionising": "It can give electrons to the conduction band, as it becomes a hydroxyl. In r²SCAN the lowest such way found has its top 0.92 eV over the start. That is only an upper bound, and has no rate, since the band lies well over its true edge at this k-point.", "hops": [{"hop": "H moves among the metals", "saddles_on_the_way": 1, "H_moves_Å": [3.08], "film's_change": {"furthest_move": "Zn by 1.75 Å", "move_over_0.5_Å": "1 Zn and 2 O", "bonds_broken": "3 Zn–O", "bonds_made": "3 Zn–O"}, "saddle": {"its_unstable_mode_moves_most": "H", "hydrogen": [{"nearest_O_Å": 2.273, "its_metals": "Zn at 1.66 Å (3 O), Zn at 1.92 Å (4 O)", "Bader_charge_e": -0.44}], "imaginary_wavenumber_cm⁻¹": 198}, "end": {"hydrogen_is": "H on metal", "hydrogen": [{"nearest_O_Å": 2.486, "its_metals": "Zn at 1.66 Å (3 O), Zn at 1.78 Å (4 O)", "Bader_charge_e": -0.45}]}, "end_over_the_start_eV": {"r²SCAN": 0.45, "HSE06": 0.44, "DD-PBE0": 0.44, "HISS": 0.44, "HSE06, relaxed": 0.43}, "barrier_eV": {"HISS": 0.8}, "barrier's_range_across_methods": {"eV": 0.11, "percent_of_their_mean": 13}, "zero-point_change_eV": 0.01, "rates": {"100 °C": {"prefactor_THz": 3.2, "log10_of_the_rate_per_second": {"r²SCAN": 0.3, "HSE06": 1.2, "DD-PBE0": 1.3, "HISS": 1.7, "HSE06, relaxed": 1.3}, "range_in_decades": 1.5, "H's_rate_over_D's": 1.5}, "250 °C": {"prefactor_THz": 3.2, "log10_of_the_rate_per_second": {"r²SCAN": 3.8, "HSE06": 4.4, "DD-PBE0": 4.5, "HISS": 4.8, "HSE06, relaxed": 4.5}, "range_in_decades": 1.0, "H's_rate_over_D's": 1.3}, "400 °C": {"prefactor_THz": 3.2, "log10_of_the_rate_per_second": {"r²SCAN": 5.7, "HSE06": 6.2, "DD-PBE0": 6.3, "HISS": 6.5, "HSE06, relaxed": 6.3}, "range_in_decades": 0.8, "H's_rate_over_D's": 1.3}}}]}], "note_on_the_runs": "A run of rough relaxations has up to four, with the time of all and the steps of the longest.", "run_times": ["rough r²SCAN relaxations of a search, in our DFT code, 11 runs (166 atoms): 204 to 1,816 s each on 4 vCPUs (AMD EPYC, Intel Xeon).", "rough r²SCAN bands, with their saddles and descents, in our DFT code, 42 runs (166 atoms): 192 to 5,791 s each on 4 vCPUs (AMD EPYC, Intel Xeon).", "r²SCAN saddle search and single point, in our DFT code, 5 runs (166 atoms): 192 to 1,118 s each on 8 vCPUs (AMD EPYC, Intel Xeon).", "single points in HSE06, DD-PBE0, HISS, with the search for lower states, in our DFT code, 8 runs (166 atoms): 38 to 68 s each on one H100.", "HSE06 saddle search and single point, in our DFT code, 4 runs (166 atoms): 27 to 50 s each on one H100.", "r²SCAN relaxation and single point, in our DFT code, 4 runs (166 atoms): 157 to 534 s each on 8 vCPUs (AMD EPYC, Intel Xeon).", "HSE06 relaxation and single point, in our DFT code, 4 runs (166 atoms): 22 to 32 s each on one H100.", "the whole cell's rough r²SCAN force constants, by finite differences, in our DFT code, 8 runs (166 atoms): 165 to 230 s each on one H100.", "single points in r²SCAN, HSE06, DD-PBE0, HISS, with the search for lower states, in our DFT code, 4 runs (166 atoms): 40 to 50 s each on one H100."]}